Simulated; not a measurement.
{"material": "amorphous Al₅₀Si₂₄Zr₁₄Hf₁₂ oxynitride with 9% N", "family": "amorphous high-κ oxides", "design": {"base": "Al", "second": "Hf", "second_percent": 12, "third": "Zr", "third_percent": 14, "fourth": "Si", "fourth_percent": 24, "nitrogen": 9}, "nominal_atomic_percent": {"Al": 18.69, "Hf": 4.49, "N": 5.64, "O": 56.98, "Si": 8.97, "Zr": 5.23}, "method": "One cell of this glass, which learned potentials quenched from the melt and DFT then relaxed. One cell's values scatter about the glass's. Springs kept the hot anions from pairing. So fast a quench leaves more disorder than a real glass has, and the composition may really crystallise or unmix. VASP then calculated the cells in r²SCAN+rVV10 at one k-point, without spin. A cell counts as relaxed if no force is over 0.15 eV/Å. A learned potential proposes how the ions follow a strain or a field, and directions in which it slides are pinned. That can leave one cell's modulus a fifth too high. The moduli are Voigt's averages, an upper bound. Neighbours are counted within 1.32 times the cation's usual distance to its three nearest anions, and their means are over the cations. The mean bond length averages each kind of bond's median. The formation energy is from the elements' crystals and molecules, whose runs had their own cutoff and k-meshes, with no correction. The electrons' responses are plain r²SCAN's. The spectrum is of independent electrons on a finer mesh, with the empty bands raised by HSE06's shift. Tauc's line is fitted where α is 30,000 to 200,000 per cm, and no gap is given where it ends well below the cells' lowest transitions. The index is at 633 nm, from ε∞ in a finite field, with that spectrum's dispersion.", "check_against_measurements": {"summary": "Against measurements on dense films and bulk glasses of oxides and oxynitrides, this method's mean error, and its root-mean-square error in a change, were: density 1% low and 5% (45 cases); Young's modulus 18% low and 21% (29 cases); index 1% high and 3% (34 cases); dielectric constant κ 3% low and 37% (76 cases); Tauc gap 13% low and 23% (31 cases, and 1 with no value). Over amorphous materials of all sorts, they were 1% high and 2% for 50 bond lengths, and 1% high and 13% for 53 coordination numbers. No formation energy or thermal conductivity was compared.", "properties": {"density": {"bar": "met", "least_change_taken_as_resolved": "12%"}, "Young's modulus": {"bar": "missed, with an error in a change of 21% (23% among films), against a bar of 11% and 64% for predicting no change", "least_change_taken_as_resolved": "26%"}, "refractive index": {"bar": "missed, with an error in a change of 4.1% among films, against a bar of 3.5% and 19% for predicting no change", "least_change_taken_as_resolved": "7%"}, "dielectric constant κ": {"bar": "missed, with an error in a change of 37% (45% among films), against a bar of 15% and 90% for predicting no change", "least_change_taken_as_resolved": "57%"}, "Tauc gap": {"bar": "missed, with an error in a change of 23%, against a bar of 9% and 39% for predicting no change", "least_change_taken_as_resolved": "26%"}, "mean bond length": {"bar": "missed, with an error in a change of 2.7% among films, against a bar of 2% and 22% for predicting no change", "least_change_taken_as_resolved": "4%"}, "mean coordination number": {"bar": "missed, with an error in a change of 13% (15% among films), against a bar of 10% and 69% for predicting no change", "least_change_taken_as_resolved": "17%"}}}, "atoms_in_the_cell": {"Al": 19, "Hf": 4, "N": 5, "O": 57, "Si": 9, "Zr": 5}, "density_g_per_cm3": 3.959, "youngs_modulus_gpa": 106.665, "mean_coordination": 4.703, "mean_bond_length_angstrom": 1.886, "formation_energy_ev_per_atom": -3.072, "static_dielectric_constant": 9.863, "refractive_index": 1.783, "tauc_gap_ev": 4.645, "bulk_modulus_gpa": 88.564, "shear_modulus_gpa": 41.048, "electronic_dielectric_constant": 3.108, "hse06_gap_between_levels_at_gamma_ev": 4.733, "failures": [], "structure_from_the_learned_potential": {"cubic_cell_side_angstrom": 10.697, "positions_angstrom": {"Al": [[1.228, 7.292, 1.018], [10.437, 6.316, 9.268], [7.909, 3.249, 7.446], [2.294, 5.833, 3.937], [1.719, 2.857, 4.229], [3.447, 0.298, 9.12], [7.298, 3.676, 3.84], [8.803, 9.953, 9.394], [6.116, 10.444, 10.604], [2.583, 1.903, 7.067], [10.118, 1.292, 7.928], [8.914, 9.647, 6.118], [5.433, 9.29, 2.155], [7.961, 2.171, 10.22], [0.42, 0.317, 5.433], [5.127, 5.291, 4.04], [3.828, 5.26, 0.944], [10.335, 3.421, 10.327], [8.81, 7.74, 0.686]], "Hf": [[0.876, 7.584, 6.669], [2.075, 8.804, 3.504], [6.354, 7.204, 9.782], [3.161, 7.168, 8.955]], "N": [[7.454, 2.067, 3.028], [5.318, 5.278, 10.476], [3.617, 9.715, 2.261], [1.213, 9.189, 1.411], [4.459, 3.139, 7.122]], "O": [[9.25, 8.994, 1.771], [1.183, 10.471, 3.956], [4.829, 8.1, 8.971], [0.878, 3.13, 0.776], [8.751, 3.503, 0.498], [3.6, 0.068, 7.358], [10.287, 10.076, 10.251], [0.079, 5.952, 6.02], [6.018, 8.968, 3.701], [5.332, 8.834, 6.297], [3.799, 5.491, 2.754], [10.13, 0.744, 1.874], [9.543, 2.69, 7.067], [8.977, 3.762, 4.294], [0.224, 2.138, 4.758], [2.715, 1.815, 5.235], [5.015, 0.828, 9.743], [9.678, 1.953, 9.503], [8.31, 4.878, 6.909], [7.64, 0.41, 10.072], [2.485, 0.943, 0.589], [6.769, 6.93, 7.813], [2.057, 7.342, 4.96], [10.676, 9.23, 6.065], [5.894, 6.647, 4.797], [4.743, 2.054, 2.615], [5.835, 3.789, 4.855], [10.354, 6.907, 0.274], [7.785, 8.49, 5.622], [7.466, 6.734, 1.079], [9.506, 7.074, 7.921], [2.664, 6.505, 0.229], [6.357, 2.568, 0.576], [6.51, 4.788, 2.715], [1.138, 7.263, 8.698], [2.955, 9.565, 10.047], [0.003, 4.64, 9.202], [1.522, 6.903, 2.669], [6.154, 0.182, 1.626], [3.569, 5.067, 5.199], [2.316, 2.237, 2.737], [3.387, 5.514, 7.905], [3.452, 3.489, 0.507], [6.992, 3.037, 8.954], [9.292, 0.279, 5.008], [8.076, 5.691, 9.52], [5.161, 1.17, 5.131], [5.783, 8.798, 0.488], [7.03, 2.216, 6.423], [2.81, 8.342, 7.215], [3.369, 9.688, 4.952], [2.941, 1.997, 8.872], [9.049, 10.505, 7.733], [1.87, 3.633, 6.717], [0.944, 0.93, 7.089], [1.177, 4.479, 4.13], [8.09, 8.449, 9.887]], "Si": [[2.269, 2.475, 1.123], [8.15, 6.155, 7.912], [3.333, 4.432, 6.706], [6.275, 8.182, 5.105], [5.555, 2.522, 5.917], [3.848, 9.383, 6.477], [10.374, 9.994, 1.174], [6.182, 1.765, 2.027], [2.61, 10.022, 0.888]], "Zr": [[7.136, 4.806, 0.756], [10.343, 4.116, 5.762], [4.823, 2.982, 9.441], [9.334, 1.588, 3.48], [3.739, 0.792, 3.827]]}}, "structure_relaxed_by_dft": {"cubic_cell_side_angstrom": 10.696, "positions_angstrom": {"Al": [[1.222, 7.29, 1.027], [10.45, 6.329, 9.266], [7.914, 3.247, 7.435], [2.282, 5.832, 3.94], [1.727, 2.856, 4.235], [3.434, 0.307, 9.134], [7.3, 3.692, 3.84], [8.81, 9.951, 9.388], [6.117, 10.438, 10.591], [2.584, 1.893, 7.07], [10.126, 1.289, 7.927], [8.919, 9.648, 6.11], [5.447, 9.298, 2.156], [7.954, 2.17, 10.209], [0.422, 0.323, 5.419], [5.111, 5.292, 4.044], [3.82, 5.248, 0.947], [10.332, 3.422, 10.329], [8.805, 7.744, 0.694]], "Hf": [[0.895, 7.595, 6.678], [2.069, 8.8, 3.515], [6.364, 7.203, 9.784], [3.16, 7.168, 8.969]], "N": [[7.459, 2.088, 3.013], [5.308, 5.254, 10.472], [3.627, 9.708, 2.258], [1.212, 9.184, 1.412], [4.452, 3.14, 7.114]], "O": [[9.246, 9.003, 1.773], [1.195, 10.485, 3.947], [4.831, 8.089, 8.978], [0.873, 3.12, 0.778], [8.745, 3.502, 0.49], [3.592, 0.072, 7.369], [10.293, 10.079, 10.248], [0.149, 5.92, 6.092], [6.017, 8.99, 3.712], [5.352, 8.874, 6.309], [3.791, 5.489, 2.753], [10.146, 0.754, 1.871], [9.548, 2.682, 7.061], [8.98, 3.768, 4.294], [0.23, 2.136, 4.764], [2.715, 1.808, 5.242], [5.007, 0.832, 9.753], [9.676, 1.957, 9.497], [8.316, 4.878, 6.906], [7.639, 0.407, 10.055], [2.49, 0.933, 0.58], [6.768, 6.934, 7.806], [2.069, 7.335, 4.968], [10.681, 9.23, 6.045], [5.856, 6.664, 4.805], [4.74, 2.044, 2.605], [5.828, 3.79, 4.848], [10.349, 6.918, 0.272], [7.796, 8.48, 5.613], [7.459, 6.735, 1.073], [9.505, 7.079, 7.925], [2.662, 6.502, 0.241], [6.355, 2.567, 0.561], [6.499, 4.802, 2.72], [1.144, 7.286, 8.71], [2.953, 9.554, 10.044], [0.003, 4.65, 9.21], [1.504, 6.902, 2.679], [6.169, 0.182, 1.615], [3.557, 5.056, 5.194], [2.317, 2.231, 2.743], [3.367, 5.512, 7.905], [3.45, 3.477, 0.514], [6.985, 3.032, 8.938], [9.286, 0.285, 5.004], [8.056, 5.685, 9.517], [5.151, 1.166, 5.132], [5.791, 8.793, 0.49], [7.033, 2.218, 6.41], [2.827, 8.335, 7.222], [3.358, 9.68, 4.956], [2.928, 2.002, 8.873], [9.061, 10.501, 7.728], [1.861, 3.622, 6.709], [0.944, 0.925, 7.081], [1.168, 4.473, 4.123], [8.093, 8.45, 9.888]], "Si": [[2.267, 2.464, 1.127], [8.15, 6.156, 7.908], [3.324, 4.427, 6.706], [6.274, 8.192, 5.114], [5.552, 2.524, 5.914], [3.851, 9.391, 6.482], [10.379, 9.999, 1.174], [6.185, 1.766, 2.019], [2.616, 10.01, 0.891]], "Zr": [[7.135, 4.806, 0.761], [10.36, 4.11, 5.765], [4.827, 2.988, 9.449], [9.338, 1.603, 3.476], [3.736, 0.787, 3.824]]}}, "run_times": ["melt and quench on the learned potential PET-MAD-S 1.6 (with VASP's single points, to correct its pressure), 6 runs (99 to 104 atoms): 2,924 to 10,960 s each on 4 vCPUs (AMD EPYC, Intel Xeon).", "r²SCAN+rVV10 relaxation in VASP, 6 runs (99 to 104 atoms): 203 to 682 s each on 16 vCPUs (AMD EPYC, Intel Xeon).", "r²SCAN response to a field in VASP, 4 runs (99 to 104 atoms): 760 to 1,823 s each on 16 vCPUs (AMD EPYC, Intel Xeon).", "r²SCAN+rVV10 force constants in VASP, 4 runs (99 to 104 atoms): 438 to 741 s each on 16 vCPUs (AMD EPYC).", "r²SCAN+rVV10 elastic constants in VASP, 6 runs (99 to 104 atoms): 614 to 1,109 s each on 16 vCPUs (AMD EPYC, Intel Xeon).", "HSE06 levels in VASP, 4 runs (99 to 104 atoms): 147 to 191 s each on 16 vCPUs (AMD EPYC).", "r²SCAN optical spectrum in VASP, 4 runs (99 to 104 atoms): 413 to 859 s each on 16 vCPUs (AMD EPYC, Intel Xeon)."]}